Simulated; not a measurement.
{"property": "core-level binding energies and their shifts (XPS)", "surface": "Ru(0001), with a quarter layer of O in hcp hollows (2×2)", "species": "PH3 (phosphine), adsorbed whole. Its P is bonded to 1 Ru of the surface.", "structure_from": "r²SCAN+rVV10 in our DFT code relaxed it, after a search with a learned potential. It's the lowest structure found in which the adsorbate stays whole, but the search also met a lower product of a reaction. In that functional it lies at -2.02 eV from the clean slab and the free adsorbate.", "series": ["Core levels after adsorption of the hydrides of Si, P, S and Cl on Ru(0001), with a quarter layer of O in hcp hollows (2×2), changing the element", "Core levels after adsorption of the hydrides of group 15 on Ru(0001), with a quarter layer of O in hcp hollows (2×2), changing the element", "Core levels after adsorption of the compounds MH3 on Ru(0001), with a quarter layer of O in hcp hollows (2×2), changing the central atom M", "Core levels after adsorption of PH3 on metals with adsorbed O, changing the metal, with its usual cover of O", "Core levels after adsorption of PH3 on the metals, nitrides and oxides that meet in selective deposition, changing the surface", "Core levels after adsorption of PH3 on Ru(0001), changing how the surface is ended"], "slab": "The slab was cut from the bulk crystal, with 4 atomic layers. The lowest 2 are held at the bulk's places. Here its cell has 64 Ru, 4 O, P and 3 H in all, on 1.01 nm², which makes 0.99 of the added species per nm².", "definition": "A binding energy is the energy that takes one electron out of that atom's core shell, with the other electrons relaxed and the nuclei held, as in the main line of an X-ray photoelectron spectrum (XPS). It counts from the Fermi level. For a shift from a gas, the clean face's work function is added. A shift is this line less the other, so that a positive one is a higher binding energy. Its initial-state part is the change in the depth of the shell's Kohn–Sham level without a hole, and its final-state part is the rest, which is negative where the hole is better screened. Satellites, multiplets and vibrations are left out.", "method": "Plane-wave PAW DFT in VASP 6.6.1, in r²SCAN, RPBE and PBEsol, all on that one structure, with a cutoff of 450 eV, real-space projectors, Gaussian smearing of 0.15 eV, a shifted 3×3 mesh, and the Coulomb kernel cut off across the vacuum. The PAW files are Ru, O, P_GW and H. Each energy is the difference of two self-consistent total energies, with and without the hole (ΔSCF). The hole is spherical and has no spin, and the rest of the core is frozen. The runs have no spin. The electron goes to the Fermi level. Our own classical correction, for a charge and its mirror image with the calculated dipole, takes out the repulsion of the hole's periodic images. Charges are Bader's, from critic2, and count the hole's own. They're only a rough guide to a shift, since a hole makes its atom's basin swell, and the border between two atoms of one element moves easily. So a species' gain of Bader electrons overstates what the hole draws from the slab, most of all where its atom is bonded to the surface. A bond here is a distance within about 0.4 Å of the sum of two covalent radii.", "scale": "The calculation gives only differences, so each functional is made to match one measured line of each element, which no shift depends on: P 2p3/2 at 137.04 eV in PH3 gas (our estimate from the 136.87 eV of Perry et al., 1974, on a later calibration); Ru 3d5/2 at 280 eV from the Fermi level in ruthenium (as given by the X-Ray Data Booklet).", "known_errors": "Our lab check was on faces of metals, clean and with atoms or small molecules. r²SCAN missed 19 measured shifts of the substrate's own top atoms by 0.07 eV on average, or 20% of their mean size (RPBE by 0.06 eV and PBEsol by 0.06 eV), and by 0.1 at most, and had the right sign in 15 of the 15 of 0.2 eV or more. It missed 34 binding energies by 0.20 eV on average, or 0.05% (RPBE by 0.26 eV and PBEsol by 0.27 eV), and by 0.7 at most. In a change of those from one species or surface to another it missed by 0.29 eV, or 23% of the changes' mean size. That met our own marks. It had no case like this one, with such a species on this sort of substrate, so these values' errors may be larger. On the molecules by which we chose the PAW files, r²SCAN's shifts differed on average from those of all-electron PySCF, whose whole core relaxes, by 0.25 eV for P (7%; 6 molecules; 0.10 eV in the final-state part alone) and 0.34 eV for Ru (5%; 3 molecules; 0.07 eV in the final-state part alone). In tests on Al, Cu or Ru, a line moved by 0.02 eV on average and 0.07 at most with the holes twice as far apart, at the same coverage (6 holes, in PBEsol); by 0.01 eV on average and 0.02 at most with a finer k-mesh (6 holes, in PBEsol); by 0.04 eV on average and 0.14 at most with a cutoff of 600 eV and exact projectors (6 holes, in r²SCAN). At the top of a tall species the holes' distance moved one by 0.11 eV. No thicker slab of a metal was tested. No shift of a surface species from a free molecule was checked against measurements, and such a one also has the error of the face's vacuum level. The lines are for this coverage, and include the field of the species in the other cells. In three PBEsol tests outside metals, a quarter of the coverage moved a line by 0.14 to 0.37 eV, or 14 to 27% of the species' change to the vacuum level. A line also depends on its structure: bonds 0.02 Å shorter moved one molecule's Hf 4f by 0.22 eV.", "substrate": {"about": "Its own lines are of a hole in a supercell of 96 atoms of the bulk crystal, at the slab's calculated lattice. The scales' crystals have lattices of their own, so even a pure metal's line can differ a little from the one that sets its scale.", "binding_energy_eV": {"Ru 3d5/2": {"r²SCAN": 279.99, "RPBE": 280.0, "PBEsol": 279.99}}, "clean_face's_work_function_eV": {"r²SCAN": 5.21, "RPBE": 5.02, "PBEsol": 5.3}, "work_function_with_the_species_in_r²SCAN_eV": 4.65}, "lines": [{"line": "P 2p3/2", "atom": "P1", "which_is": "P in PH3, bonded to 3 H, and to Ru of the surface", "atoms_like_it_with_itself": 1, "bond_lengths_ang": {"H": [1.41, 1.41, 1.41], "surface Ru": [2.3]}, "height_over_the_clean_face's_outermost_heavy_atom_ang": 1.1, "binding_energy_eV": {"r²SCAN": 130.5, "RPBE": 130.52, "PBEsol": 130.43}, "shifts": [{"from": "free PH3's P bonded to 3 H", "eV": {"r²SCAN": -1.33, "RPBE": -1.5, "PBEsol": -1.3}, "initial-state_part_in_r²SCAN_eV": 1.82, "final-state_part_in_r²SCAN_eV": -3.15}], "in_r²SCAN": {"bader_charge_without_and_with_the_hole_e": [1.58, 0.28], "species'_gain_of_bader_electrons_with_the_hole": 0.73, "correction_for_the_hole's_images_already_included_eV": -0.03}}, {"line": "Ru 3d5/2", "atom": "Ru2", "which_is": "surface Ru bonded to 9 Ru, and to P of the species", "atoms_like_it_with_itself": 1, "bond_lengths_ang": {"Ru": "2.60 to 2.71", "species P": [2.3]}, "height_over_the_clean_face's_outermost_heavy_atom_ang": -1.2, "binding_energy_eV": {"r²SCAN": 279.64, "RPBE": 279.67, "PBEsol": 279.65}, "shifts": [{"from": "the substrate's own line", "eV": {"r²SCAN": -0.36, "RPBE": -0.33, "PBEsol": -0.34}, "initial-state_part_in_r²SCAN_eV": -0.44, "final-state_part_in_r²SCAN_eV": 0.08}], "in_r²SCAN": {"bader_charge_without_and_with_the_hole_e": [-0.06, -0.36], "correction_for_the_hole's_images_already_included_eV": 0.0}}], "agreement_of_the_functionals": {"shifts_whose_sign_they_agree_on": 2, "shifts_whose_sign_they_disagree_on": 0, "their_mean_span": "0.11 eV, or 14% of the shifts' mean size"}, "clean_face's_top_atoms'_binding_energies_in_r²SCAN_eV": ["Ru bonded to O and 9 Ru, 1.1 Å deep: 280.10", "Ru bonded to 9 Ru, 1.2 Å deep: 279.49", "Ru bonded to 12 Ru, 3.2 Å deep: 280.20"], "structure": {"about": "In Å, with z along the outward normal. The atoms with lines are numbered, and the rest of the species and the slab's nearest atoms follow.", "cell_ang": [[10.788, 0.0, 0.0], [-5.394, 9.343, 0.0], [0.0, 0.0, 20.0]], "atoms": ["P1 0.00 0.00 0.00", "Ru2 -0.01 0.00 -2.30", "H -1.07 -0.63 0.67", "H 1.08 -0.62 0.67", "H -0.01 1.24 0.67", "Ru -0.01 -1.59 -4.36", "Ru -1.39 0.80 -4.37", "Ru 1.37 0.80 -4.36", "O 2.71 -1.56 -1.13", "O -2.71 -1.57 -1.13", "O 0.00 3.13 -1.13", "Ru -1.28 -2.39 -2.26", "Ru -2.71 0.09 -2.27", "Ru 1.27 -2.38 -2.27", "Ru -1.43 2.30 -2.27", "Ru 2.70 0.09 -2.27", "Ru 1.43 2.30 -2.26"]}, "run_times": ["the ground state of a slab in VASP, in PBEsol and then RPBE and then r²SCAN (72 atoms): 1,726 s on 16 vCPUs (AMD EPYC).", "a core hole of a slab in VASP, in PBEsol and then RPBE and then r²SCAN, 2 runs (72 atoms): 1,315 to 1,945 s each on 16 vCPUs (AMD EPYC, Intel Xeon)."]}